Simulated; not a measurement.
{"formula": "YPdAl", "space_group": "P2_1/m", "property": "relaxed structure and formation energy", "method": {"name": "r²SCAN", "program": "dft", "known_error": "On alloys and other crystals with few anions or none in our tests, it missed measured formation enthalpies by 0.05 eV per atom and volumes by 1.5% on average. Its competing phases and elements may have used any of our builds. Put on one zero, their energies agreed within 0.13 meV per atom in nine of ten, but about one magnetic run in fifty ended in another state."}, "notes": ["A learned potential took the relaxation's first steps, and DFT finished it. No distortion of lower symmetry was looked for, except any that an order of spins or orbitals brings, so the crystal may be unstable against one.", "The hull is built from a list of measured and predicted phases of these elements, in the same method. Most of those were relaxed by a learned potential and then loosely by DFT, which in a few left the potential's cell as it was.", "In our tests the cohesive energies of 22 transition metals missed by 0.4 eV per atom on average, and a compound carries its elements' errors in proportion.", "The states at the Fermi level are averaged over about 0.1 eV.", "A label such as Y1 counts that element's sites, in the structure's order.", "The formation energy is relative to hcp Y (ferromagnetic in r²SCAN, unlike the real metal; the moments lower that metal by about 40 meV per Y atom), fcc Pd (ferromagnetic in r²SCAN, unlike the real metal; the moments lower that metal by about 10 meV per Pd atom) and fcc Al."], "structure": {"cell": {"a": 7.065, "b": 4.258, "c": 11.912, "beta": 91.88}, "sites": [["Y", "2e", 0.0316, 0.25, 0.3737], ["Y", "2e", 0.156, 0.25, 0.0811], ["Y", "2e", 0.5367, 0.25, 0.2902], ["Pd", "2e", 0.2739, 0.25, 0.5741], ["Pd", "2e", 0.7311, 0.25, 0.0915], ["Pd", "2e", 0.7568, 0.25, 0.7567], ["Al", "2e", 0.1382, 0.25, 0.7991], ["Al", "2e", 0.5025, 0.25, 0.9183], ["Al", "2e", 0.6433, 0.25, 0.543]], "relaxed_in": "r²SCAN", "before_relaxation": {"source": "a calculated one from the Alexandria database", "space_group": "P2_1/m", "cell": {"a": 7.072, "b": 4.295, "c": 11.952, "beta": 91.39}, "sites": [["Y", "2e", 0.0266, 0.25, 0.3734], ["Y", "2e", 0.1545, 0.25, 0.0809], ["Y", "2e", 0.5307, 0.25, 0.2914], ["Pd", "2e", 0.2754, 0.25, 0.5736], ["Pd", "2e", 0.7288, 0.25, 0.091], ["Pd", "2e", 0.762, 0.25, 0.7561], ["Al", "2e", 0.1429, 0.25, 0.7981], ["Al", "2e", 0.504, 0.25, 0.9165], ["Al", "2e", 0.649, 0.25, 0.5431]]}}, "values": {"formation_energy_eV_per_atom": -0.895, "energy_above_hull_meV_per_atom": 21, "cohesive_energy_eV_per_atom": 4.83, "band_gap_eV": 0.0, "states_at_fermi_level_per_eV_per_atom": 0.51, "unenhanced_sommerfeld_coefficient_mJ_per_K2_per_mol_of_atoms": 1.19, "density_g_per_cm3": 6.19, "volume_Å3_per_atom": 19.89, "magnetic_order": "none", "dimensions_of_bonding": 3, "is_polar": false, "nearest_neighbours_Å": {"Pd–Al": 2.58, "Y–Pd": 2.78}, "neighbours": {"Y1": "5 Pd (1 at 2.89, 2 at 3.06 and 2 at 3.11 Å), 5 Al (2 at 3.17, 2 at 3.26 and 1 at 3.46 Å) and 5 Y at 3.60 to 3.74 Å", "Y2": "5 Pd (2 at 2.93, 1 at 3.01 and 2 at 3.08 Å), 6 Al at 3.17 to 3.36 Å and 4 Y (2 at 3.58, 1 at 3.61 and 1 at 3.62 Å)", "Y3": "5 Pd (1 at 2.78, 2 at 2.97 and 2 at 3.01 Å), 7 Al at 3.08 to 3.33 Å and 2 Y at 3.60 and 3.61 Å", "Pd1": "4 Al (2 at 2.62, 1 at 2.65 and 1 at 2.88 Å) and 5 Y (1 at 2.89, 2 at 2.97 and 2 at 3.11 Å)", "Pd2": "5 Al (1 at 2.58, 2 at 2.65 and 2 at 2.69 Å) and 4 Y (1 at 2.78, 1 at 3.01 and 2 at 3.08 Å)", "Pd3": "3 Al (1 at 2.64, 1 at 2.68 and 1 at 2.73 Å) and 6 Y (2 at 2.93, 2 at 3.01 and 2 at 3.06 Å)", "Al1": "4 Pd (2 at 2.65, 1 at 2.73 and 1 at 2.88 Å), 1 Al at 2.90 Å and 7 Y (2 at 3.17, 4 at 3.33 and 1 at 3.36 Å)", "Al2": "4 Pd (1 at 2.58, 1 at 2.68 and 2 at 2.69 Å), 3 Al (2 at 2.89 and 1 at 2.90 Å) and 5 Y (1 at 3.17, 2 at 3.22 and 2 at 3.28 Å) [distorted cuboctahedron]", "Al3": "4 Pd (2 at 2.62, 1 at 2.64 and 1 at 2.65 Å), 6 Y at 3.08 to 3.46 Å and 2 Al at 3.09 Å"}, "shortest_distances_of_other_pairs_Å": {"Pd–Pd": 3.98}, "lowest_mixture_of_other_formulas": [{"formula": "Y2Pd2Al", "space_group": "C2/c", "share_of_atoms": 0.556, "formation_energy_eV_per_atom": -0.893, "structure_is_from": "Alexandria"}, {"formula": "YPdAl2", "space_group": "Cmcm", "share_of_atoms": 0.444, "formation_energy_eV_per_atom": -0.837, "structure_is_by_analogy": true}], "energy_above_that_mixture_meV_per_atom": -27}, "notes_on_the_results": {"notes": ["The crystal lies 21 meV per atom above another structure of this formula, one from the Materials Project in space group Pnma. That structure has a formation energy of −0.916 eV per atom and 19.8 Å³ per atom, and is listed with 12 atoms in its primitive cell. On its own mesh of k-points, that structure's gap is zero in r²SCAN. The Materials Project or the COD lists a sample in that space group.", "No lower state came from starting with parallel or opposed spins."]}, "run_times": {"relaxation_and_ground_state": ["The learned potential PET-MAD, first guess at the structure, which DFT may not use (18 atoms): 17 s on 4 vCPUs (Intel Xeon).", "r²SCAN single point (18 atoms, 24 k-points, spin-polarised): 45 s on 4 vCPUs (Intel Xeon).", "r²SCAN single point, 11 runs: from 6 s (18 atoms, 100 k-points, light settings) to 82 s (36 atoms, 48 k-points, spin-polarised, light settings) on 16 vCPUs, summing to 4.1 min.", "r²SCAN relaxation (18 atoms, 135 k-points, 5 steps): 27 s on 16 vCPUs (Intel Xeon).", "r²SCAN single point with band energies (18 atoms, 140 k-points, bands at 195 k-points): 12 s on 16 vCPUs (AMD EPYC).", "Together these used 80 vCPU-minutes."]}}